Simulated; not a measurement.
{"formula": "YbRu2P2", "space_group": "I4/mmm", "property": "plasma frequency and Fermi velocity", "method": {"name": "r²SCAN", "program": "The DFT code and BoltzTraP2 26.3.1", "known_error": "In our tests on 28 metals, its plasma frequencies missed the measured ones by 13% in the median and were mostly too high, most of all in the magnets Fe and FeSn, at 1.7 and 2.6 times the measured."}, "notes": ["BoltzTraP2 interpolated the bands from 264 irreducible k-points. The sums over the Fermi surface are at 300 K, without spin–orbit coupling. The plasma frequency is Drude's, unscreened. All electrons are taken to have one mean free path λ, which isn't calculated. Correlations that make electrons heavier are left out.", "The remaining notes are on the crystal's structure and ground state.", "r²SCAN binds trivalent Yb too weakly, by about 0.6 eV for each Yb atom beyond its usual error, and divalent YbCl₂ by 0.4, in our tests against measurement. It also puts Yb's filled 4f levels too high, which narrows the gap of a compound of divalent Yb or closes it."], "caution": "The crystal's structure or ground state is in some doubt; see the notes after the results.", "values": {"plasma_frequency_eV": 3.82, "rms_fermi_velocity_1e5_m_per_s": 4.41, "resistivity_times_mean_free_path_1e-16_ohm_m2": 15.2, "lowest_plasma_frequency_eV": 3.47, "highest_plasma_frequency_eV": 4.43, "resistivity_times_mean_free_path_along_best_axis_1e-16_ohm_m2": 11.2, "resistivity_times_mean_free_path_along_worst_axis_1e-16_ohm_m2": 18.6}, "structure": {"cell": {"a": 4.031, "c": 9.579}, "sites": [["Yb", "2a", 0, 0, 0], ["Ru", "4d", 0, 0.5, 0.25], ["P", "4e", 0, 0, 0.3719]], "relaxed_in": "r²SCAN", "starting_structure": "a calculated one from the Materials Project"}, "ground_state": {"method": "r²SCAN", "program": "dft", "energy_above_hull_meV_per_atom": 0, "magnetic_order": "none"}, "notes_on_the_results": {"notes": ["The plasma frequency is 3.47 eV in the ab plane and 4.43 along c, with a root mean square of 3.82. On their own k-mesh, these sums have 0.45 states per eV and atom at the Fermi level.", "The resistivity times λ is 18.6 × 10⁻¹⁶ Ω m² in the ab plane and 11.2 along c, with a harmonic mean of 15.2.", "The remaining notes are on the crystal's structure and ground state.", "Spin–orbit coupling takes the ground state's density of states at the Fermi level from 0.45 to 0.75 per eV per atom. So large a change may come from a sharp peak, and is then unreliable."]}, "run_times": {"this_property": ["r²SCAN single point with band energies, 3 runs (5 atoms, 576 k-points): from 12 s (bands at 100 k-points) to 19 s (bands at 320 k-points) on 4 vCPUs (AMD EPYC), summing to 47 s.", "BoltzTraP2, band interpolation and Boltzmann transport, 2 runs (5 atoms, 9 bands): 9 s (264 irreducible k-points) and 10 s (100 irreducible k-points) on 4 vCPUs (AMD EPYC).", "Together these used 4.4 vCPU-minutes."]}}